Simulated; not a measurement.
{"formula": "K4Si23", "space_group": "Pm-3n", "property": "sound speeds, the Debye temperature, and rough estimates of the thermal conductivity", "method": {"name": "Christoffel's equation for sound, starting from the crystal as relaxed in LDA", "program": "dft", "run_in": "LDA", "by_quantity": ["Debye temperature, longitudinal speed of sound, transverse speed of sound: LDA, from the elastic constants"], "in_general": "The elastic constants, from strained cells in the ground state's own method, give the speeds and the Debye temperature. Cahill's model gives the conductivity of a glass, and Slack's formula a rough one for the crystal, with no scattering calculated and the anharmonicity guessed from Poisson's ratio. In our test on 51 measured crystals, with r²SCAN's elastic constants, Slack's was typically off by a factor of 2.6, either way. The ground state's own program gives the stresses. Our own scripts fit the elastic constants to them, and apply the published formulas."}, "structure": {"cell": {"a": 10.188}, "sites": [["K", "2a", 0, 0, 0], ["K", "6c", 0.25, 0, 0.5], ["Si", "6d", 0.25, 0.5, 0], ["Si", "16i", 0.1846, 0.1846, 0.1846], ["Si", "24k", 0, 0.118, 0.3071]], "relaxed_in": "LDA", "starting_structure": "a calculated one from the Materials Project"}, "values": {"longitudinal_sound_speed_of_a_polycrystal_in_km/s": 7.83, "shear_sound_speed_of_a_polycrystal_in_km/s": 4.66, "Debye_mean_of_the_sound_speeds_in_km/s": 5.16, "highest_sound_speed_in_any_direction_in_km/s": 7.99, "lowest_sound_speed_in_any_direction_in_km/s": 4.37, "acoustic_impedance_of_a_polycrystal_in_MRayl": 19.7, "Debye_temperature_from_the_elastic_constants_in_K": 570, "least_lattice_thermal_conductivity_at_300_K_by_Cahill's_model_in_W/(m_K)": 1.07, "lattice_thermal_conductivity_at_300_K_by_Slack's_formula_in_W/(m_K)": null}, "notes_on_the_results": {"notes": ["Sound, from the elastic constants by the DFT code's LDA: in a polycrystal 7.83 km/s lengthwise and 4.66 in shear, from a bulk modulus of 81.4 GPa, a shear modulus of 54.8 GPa and a density of 2.52 g/cm³. Its acoustic impedance is 19.7 MRayl.", "The three waves' speeds in km/s are 7.60, 4.87 and 4.87 along a. Over all directions they range from 4.37 to 7.99.", "Debye temperature: 570 K, from a mean speed of 5.16 km/s, which is over the single crystal's directions and weights the slowest waves most.", "Cahill's model gives 1.07 W/(m K) at 300 K for the conductivity that its lattice would have as a glass, which is roughly the least that it could have.", "In LDA it is a metal, whose electrons carry and scatter heat, so Slack's estimate is left out."]}, "run_times": {"this_calculation": ["LDA relaxation in a fixed cell for the elastic constants, 2 runs (54 atoms, 7×7×7 k-mesh): 4.0 min (6 steps) and 7.1 min (5 steps) on 16 vCPUs (Intel Xeon)."]}}